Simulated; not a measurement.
{"formula": "Cu3Au2Ga", "space_group": "Cmmm", "property": "relaxed structure and formation energy", "method": {"name": "r²SCAN", "program": "dft", "known_error": "On alloys and other crystals with few anions or none in our tests, it missed measured formation enthalpies by 0.05 eV per atom and volumes by 1.5% on average. Its competing phases and elements may have used any of our builds. Put on one zero, their energies agreed within 0.13 meV per atom in nine of ten, but about one magnetic run in fifty ended in another state."}, "notes": ["The values with spin–orbit coupling rest on a further run, with no atom moved. All the others leave it out.", "The hull is built from a list of measured and predicted phases of these elements, in the same method. Most of those were relaxed by a learned potential and then loosely by DFT, which in a few left the potential's cell as it was.", "In our tests the cohesive energies of 22 transition metals missed by 0.4 eV per atom on average, and a compound carries its elements' errors in proportion.", "The states at the Fermi level are averaged over about 0.1 eV.", "A label such as Cu1 counts that element's sites, in the structure's order.", "The formation energy is relative to fcc Cu, fcc Au and α-Ga.", "Our list of phases has no other structure of this formula, so none was compared."], "structure": {"cell": {"a": 4.08, "b": 12.332, "c": 6.723}, "sites": [["Cu", "4k", 0, 0, 0.2518], ["Cu", "8n", 0, 0.3251, 0.2676], ["Au", "2b", 0.5, 0, 0], ["Au", "2c", 0.5, 0, 0.5], ["Au", "4i", 0, 0.1659, 0], ["Ga", "4j", 0, 0.1591, 0.5]], "relaxed_in": "r²SCAN", "before_relaxation": {"source": "a calculated one from the Alexandria database", "space_group": "C2/m", "cell": {"a": 4.04, "b": 11.903, "c": 7.338, "beta": 90.87}, "sites": [["Cu", "4i", 0.4989, 0, 0.2533], ["Cu", "8j", 0.0011, 0.1721, 0.2611], ["Au", "2a", 0, 0, 0], ["Au", "2c", 0, 0, 0.5], ["Au", "4g", 0, 0.3335, 0], ["Ga", "4h", 0, 0.337, 0.5]]}}, "values": {"formation_energy_eV_per_atom": -0.065, "energy_above_hull_meV_per_atom": 35, "cohesive_energy_eV_per_atom": 3.63, "band_gap_eV": 0.0, "states_at_fermi_level_per_eV_per_atom": 0.29, "unenhanced_sommerfeld_coefficient_mJ_per_K2_per_mol_of_atoms": 0.68, "density_g_per_cm3": 12.85, "volume_Å3_per_atom": 14.09, "magnetic_order": "none", "formation_energy_with_spin_orbit_eV_per_atom": -0.074, "band_gap_with_spin_orbit_eV": 0.0, "states_at_fermi_level_with_spin_orbit_per_eV_per_atom": 0.3, "dimensions_of_bonding": 3, "is_polar": false, "nearest_neighbours_Å": {"Cu–Ga": 2.58, "Cu–Au": 2.64}, "neighbours": {"Cu1": "2 Ga at 2.58 Å, 6 Au (2 at 2.64, 2 at 2.65 and 2 at 2.66 Å) and 4 Cu at 2.97 Å", "Cu2": "3 Ga at 2.58 Å, 5 Au (2 at 2.66, 2 at 2.72 and 1 at 2.81 Å) and 4 Cu (2 at 2.76 and 2 at 2.97 Å)", "Au1": "8 Cu (4 at 2.65 and 4 at 2.81 Å) and 4 Au at 2.89 Å [cuboctahedron]", "Au2": "8 Cu (4 at 2.64 and 4 at 2.66 Å) and 4 Ga at 2.83 Å [distorted cuboctahedron]", "Au3": "8 Cu (4 at 2.66 and 4 at 2.72 Å) and 4 Au (2 at 2.89 and 2 at 2.91 Å) [cuboctahedron]", "Ga": "8 Cu at 2.58 Å and 2 Au at 2.83 Å"}, "shortest_distances_of_other_pairs_Å": {"Ga–Ga": 3.03}, "lowest_mixture_of_other_formulas": [{"formula": "Cu3Au", "space_group": "Pm-3m", "share_of_atoms": 0.667, "formation_energy_eV_per_atom": -0.041, "structure_is_from": "the Materials Project"}, {"formula": "AuGa", "space_group": "Pnma", "share_of_atoms": 0.333, "formation_energy_eV_per_atom": -0.219, "structure_is_from": "the Materials Project"}], "energy_above_that_mixture_meV_per_atom": 35}, "notes_on_the_results": {"notes": ["DFT reaches this structure both by itself and after a learned potential has taken the relaxation's first steps. No distortion of lower symmetry was looked for, except any that an order of spins or orbitals brings, so the crystal may be unstable against one.", "The crystal's relaxation began in space group C2/m with 12 atoms in the primitive cell, and ended within 0.03 Å of the higher symmetry of space group Cmmm.", "No lower state came from starting with parallel spins."]}, "run_times": {"relaxation_and_ground_state": ["The learned potential PET-MAD, first guess at the structure, which DFT may not use (12 atoms): 10 s on 4 vCPUs (Intel Xeon).", "r²SCAN single point, 6 runs (12 atoms): from 8 s (192 k-points, light settings) to 22 s (72 k-points, spin-polarised) on 4 vCPUs, summing to 94 s.", "r²SCAN relaxation, 4 runs (12 atoms): from 26 s (96 k-points, 5 steps) to 49 s (240 k-points, 10 steps) on 16 vCPUs (Intel Xeon), summing to 2.2 min.", "r²SCAN single point with band energies (12 atoms, 300 k-points, bands at 220 k-points): 36 s on 16 vCPUs (Intel Xeon).", "r²SCAN single point with density of states (12 atoms, 144 k-points, 1,152-point k-mesh for the density of states): 21 s on 16 vCPUs (Intel Xeon).", "r²SCAN+SOC single point with density of states (12 atoms, 144 k-points, 1,152-point k-mesh for the density of states): 78 s on 16 vCPUs (Intel Xeon).", "Together these used 79 vCPU-minutes."]}}